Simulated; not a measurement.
{"film": "amorphous Ge₂As₃Se₅", "guest": "Ir", "charge": "0", "method": "Plane-wave PAW DFT in our DFT code, at Γ, in fixed periodic cells with one added atom of the guest. Many starts were proposed by a learned potential, and r²SCAN found every structure here, with a cutoff of 330 eV, coarse grids and a held total spin. Energies are single points at those structures, with a free spin and the program's search for lower electronic states, in r²SCAN, r²SCAN+rVV10 and PBEsol at 570 eV, and in HSE06 and DD-PBE0 at 510 eV. (The cutoffs are smooth, and the program's warnings quote their upper ends, 10% higher.) Another method may prefer another site, spin or path than r²SCAN's. DD-PBE0 is PBE0 with 1/ε∞ of exact exchange, here 0.14. A full shell with a wide gap was tested for a magnetic state only in r²SCAN. There is no spin–orbit coupling, and no thermal or zero-point term. A cell's highest filled and lowest empty Kohn–Sham levels are given where they lie at the guest, shifted for its images, which can put them outside the gap.", "cells": "The film is modelled by 6 periodic cells, with no surface, which were chosen from 10 for a low energy and a wide gap. First a learned NEP potential quenched them from the melt at a median rate of about 0.5 K/ps under 0.3 GPa, and the learned PET-MAD-S 1.6 annealed those. r²SCAN, in an earlier build of our DFT code, then aged each by keeping whichever of over 100 local disturbances lowered it, and r²SCAN+rVV10 relaxed it to zero stress. This record uses 2 of them.", "check_against_measurements": "This film and charge haven't been checked. In the method's main check, which it missed, singly charged ions' barriers in SiO₂ and As₂Se₃ were about a quarter too low. Six looser comparisons were from 56% too low to 31% too high, and four disputed or doubtful measurements were missed by factors of 2 to 9.", "known_errors": "Cells' barriers scatter by a median 21% of their mean. A missed chain leaves a barrier too high, and a missed site too low. Searched twice as hard from another seed, 11 barriers under 2.8 eV moved by a mean of 7% (37% at worst). Higher ones are usually too high: 11 moved by a mean of 12% (39% at worst), mostly downwards. The RPA, at r²SCAN's structures, differed from 113 full shells' barriers by a mean of 4%, and VASP's r²SCAN from 14 barriers by 1%. In cells four times as large, 9 barriers at charge +1 moved by a mean of 1.4%, and 3 other saddles weren't found again. Real films have rarer and deeper traps, and other defects, than a few small cells do.", "film_alone": {"atoms_in_a_cell": {"As": 30, "Ge": 20, "Se": 50}, "density_g_per_cm3": 4.48, "r²SCAN_permittivity_at_Γ_as_a_median_of_three_cells": {"static": 9.21, "optical": 6.99}, "gap_at_Γ_eV": {"r²SCAN": 1.32, "r²SCAN+rVV10": 1.31, "PBEsol": 1.06, "HSE06": 1.78, "DD-PBE0": 1.85}, "flaws_summed_over_these_cells": {"As with 4 bonds": 1, "Ge with 3 bonds": 2, "Ge with 2 bonds": 2, "Se with 3 bonds": 3, "Se with 1 bonds": 2}}, "definitions": "A cell's barrier is the highest top on the lowest chain of hops found that takes the guest from its lowest site to a site at least 10 Å away, and counts from the lowest site. The search, in r²SCAN, pulled the guest from the low sites in many directions, ran elastic bands between some of them, converged the saddles that mattered, and relaxed to both sides of each. The other methods were run only at the first site and r²SCAN's one or two highest tops, so they can miss their own highest. It's that atom's own barrier, with no field and no other defect. The charge is the whole cell's, and the barrier has no correction for its images. The film's strain energy is that of its atoms as they stand, with the guest taken away, over the untouched film. Its lasting change compares the last site with the first, each emptied and relaxed. Two of the film's atoms count as bonded up to 0.33 Å over their covalent radii's sum, unless both are Si, Ge, B or P and they share two or more N, O or C neighbours. A bond is listed as broken or made only if their distance also changes by over 0.5 Å, and a metal's contacts with metals, Si or Ge aren't listed.", "this_charge's_mean_energy_over_the_stablest_at_mid-gap_eV": {"r²SCAN": 0.0, "HSE06": 0.02}, "methods_spread_percent_of_r²SCAN's": 18, "methods_agree_on_the_cells'_order": true, "rates": {"about": "log₁₀ of the rate a second of such a move, from each method's mean barrier, with an assumed prefactor of 10¹³ a second, no field, and the film and the charge unchanged. An error of 0.2 eV is 1.5 powers of ten at 400 °C.", "100 °C": {"r²SCAN": -13.6, "r²SCAN+rVV10": -13.6, "PBEsol": -9.3, "HSE06": -14.0, "DD-PBE0": -12.7, "r²SCAN's_slowest_and_fastest_cells": [-16.7, -10.7]}, "400 °C": {"r²SCAN": -1.7, "r²SCAN+rVV10": -1.7, "PBEsol": 0.6, "HSE06": -2.0, "DD-PBE0": -1.2, "r²SCAN's_slowest_and_fastest_cells": [-3.4, -0.1]}}, "by_cell": {"cell 1": {"search": "6 paths that a learned potential proposed, 230 pulls (86 of them drawing together atoms of the film that had lost a bond) and 16 bands met 179 sites and 36 converged saddles, in 18,095 force calls, of which the last 4,984 gained little or nothing.", "r²SCAN": {"lowest_site": {"film's_bonds_changed": {"broken": {"As–Ge": 2}}, "neighbours_Å": "Ge 2.40, As 2.41, Ge 2.43, Se 2.46, Se 2.50, Se 2.69", "guest's_Bader_charge_e": -0.25, "cell's_moment_μB": 1.0, "guest's_Hirshfeld_moment_μB": 0.12, "highest_filled_level": {"over_the_film's_valence_edge_eV": 0.25, "share_on_the_guest": 0.15}, "lowest_empty_level": {"over_the_film's_valence_edge_eV": 1.25, "share_on_the_guest": 0.09}, "film's_strain_energy_eV": 2.79, "atoms_within_3.6_Å_of_the_guest_xyz": "Ge 2.09 -0.39 -1.12; As 0.03 0.46 2.37; Ge -2.40 0.36 -0.04; Se -0.42 -2.39 0.39; Se 0.70 2.23 0.90; Se 0.18 0.34 -2.67"}, "highest_top": {"distance_from_the_lowest_site_Å": 6.7, "film's_bonds_changed_since_then": {"broken": {"As–Se": 1, "As–As": 1, "As–Ge": 1}, "made": {"As–Ge": 2, "As–Se": 1}}, "neighbours_Å": "As 2.35, Ge 2.37, Se 2.40, Se 2.48, As 2.79", "guest's_Bader_charge_e": -0.3, "cell's_moment_μB": 1.0, "guest's_Hirshfeld_moment_μB": 0.14, "film's_strain_energy_eV": 2.47, "atoms_within_3.6_Å_of_the_guest_xyz": "As 0.48 -0.50 2.25; Ge -2.25 -0.66 -0.32; Se 1.07 -2.05 -0.60; Se -0.33 2.14 -1.22; As -1.33 1.26 2.10; Ge 1.57 1.03 -2.90"}, "hops": [{"top_eV": 1.58, "top_is": "the highest point of a pull or a band, as no saddle converged", "neighbours_at_the_top_Å": "Ge 2.37, Ge 2.38, Se 2.39, As 2.40, Se 2.60", "next_site_eV": 0.59, "neighbours_there_Å": "Se 2.34, Ge 2.40, Se 2.44, Ge 2.47, As 2.47", "guest_moves_Å": 2.7, "film's_largest_move_Å": 1.8, "lesser_sites_passed": 2}, {"top_eV": 1.72, "neighbours_at_the_top_Å": "As 2.29, As 2.39, Se 2.40, Se 2.40, Ge 2.96", "next_site_eV": 0.82, "neighbours_there_Å": "As 2.27, As 2.35, Ge 2.36, Se 2.38", "guest_moves_Å": 4.1, "film's_largest_move_Å": 1.2, "lesser_sites_passed": 8}, {"neighbours_at_the_top_Å": "As 2.35, Ge 2.37, Se 2.40, Se 2.48, As 2.79", "next_site_eV": 0.26, "neighbours_there_Å": "As 2.36, Ge 2.42, Se 2.42, Se 2.47, Ge 2.56", "guest_moves_Å": 1.9, "film's_largest_move_Å": 1.1}, {"top_eV": 1.51, "top_is": "the highest point of a pull or a band, as no saddle converged", "neighbours_at_the_top_Å": "Ge 2.47, Se 2.47, Ge 2.48, As 2.48, Se 2.64, As 2.73", "next_site_eV": 0.26, "neighbours_there_Å": "As 2.46, Se 2.47, Ge 2.48, As 2.48, As 2.51, Se 2.54", "guest_moves_Å": 2.6, "film's_largest_move_Å": 1.0, "lesser_sites_passed": 3}, {"top_eV": 1.17, "neighbours_at_the_top_Å": "As 2.39, Ge 2.40, Se 2.42, Se 2.47, As 3.12", "next_site_eV": 0.14, "neighbours_there_Å": "Ge 2.43, Se 2.49, As 2.50, Se 2.50, Se 2.52, Se 2.56", "guest_moves_Å": 1.6, "film's_largest_move_Å": 1.1}, {"top_eV": 1.33, "neighbours_at_the_top_Å": "Se 2.37, Se 2.38, Ge 2.38, As 2.43", "next_site_eV": 0.95, "neighbours_there_Å": "Se 2.42, Se 2.45, Ge 2.52, As 2.54, As 2.60, As 2.80", "guest_moves_Å": 2.1, "film's_largest_move_Å": 1.1, "lesser_sites_passed": 1}], "film's_bonds_changed_at_the_end": {"broken": {"As–Se": 1}, "made": {"As–Ge": 2, "As–Se": 1}}, "lasting_change_in_the_film_eV": 0.0}}, "cell 2": {"search": "4 paths that a learned potential proposed, 301 pulls (119 of them drawing together atoms of the film that had lost a bond) and 17 bands met 282 sites and 37 converged saddles, in 26,721 force calls, of which the last 4,819 gained little or nothing. It had gone on from a lower site that was found after it first ended.", "r²SCAN": {"lowest_site": {"film's_bonds_changed": {"broken": {"As–As": 1, "As–Se": 1, "Ge–Se": 1}, "made": {"Ge–Ge": 1}}, "neighbours_Å": "As 2.37, Se 2.43, Se 2.45, As 2.46, As 2.48", "guest's_Bader_charge_e": -0.19, "cell's_moment_μB": 1.0, "guest's_Hirshfeld_moment_μB": 0.05, "film's_strain_energy_eV": 1.66, "atoms_within_3.6_Å_of_the_guest_xyz": "As -0.21 2.10 1.08; Se 1.11 0.96 -1.94; Se 0.47 -1.62 1.77; As -2.42 -0.40 -0.19; As 2.28 -0.46 0.84; As 0.44 -1.07 -3.14"}, "highest_top": {"distance_from_the_lowest_site_Å": 4.1, "film's_bonds_changed_since_then": {"broken": {"As–Se": 1, "Ge–Ge": 2}, "made": {"As–As": 1, "As–Se": 1, "Ge–Se": 1}}, "neighbours_Å": "Ge 2.33, As 2.37, Ge 2.38, Se 2.50, Se 2.72, As 2.98", "guest's_Bader_charge_e": -0.38, "cell's_moment_μB": 1.0, "guest's_Hirshfeld_moment_μB": 0.31, "highest_filled_level": {"over_the_film's_valence_edge_eV": 0.38, "share_on_the_guest": 0.22}, "film's_strain_energy_eV": 1.58, "atoms_within_3.6_Å_of_the_guest_xyz": "Ge 1.61 1.61 -0.49; As -2.17 0.91 -0.30; Ge 1.50 -1.43 -1.17; Se -0.86 -1.74 -1.58; Se -0.09 -1.15 2.47; As 1.17 1.77 2.10"}, "hops": [{"top_eV": 1.3, "neighbours_at_the_top_Å": "Se 2.31, As 2.42, As 2.45, As 2.49, Se 2.64", "next_site_eV": 0.44, "neighbours_there_Å": "Se 2.36, As 2.38, As 2.42, Se 2.56, Se 2.61, Se 2.69", "guest_moves_Å": 2.7, "film's_largest_move_Å": 1.8, "lesser_sites_passed": 4}, {"top_eV": 2.2, "neighbours_at_the_top_Å": "Ge 2.33, As 2.37, Ge 2.38, Se 2.50, Se 2.72, As 2.98", "next_site_eV": 0.78, "neighbours_there_Å": "As 2.33, Ge 2.42, As 2.48, Se 2.58, Se 2.65, Se 2.66", "guest_moves_Å": 4.5, "film's_largest_move_Å": 2.2, "lesser_sites_passed": 6}, {"top_eV": 1.79, "top_is": "the highest point of a pull or a band, as no saddle converged", "neighbours_at_the_top_Å": "As 2.33, Se 2.39, Se 2.46, Ge 2.51, Se 2.74", "next_site_eV": 0.73, "neighbours_there_Å": "As 2.33, Se 2.48, Se 2.49, Ge 2.50, Ge 2.57, Se 2.76", "guest_moves_Å": 0.9, "film's_largest_move_Å": 1.5, "lesser_sites_passed": 1}, {"top_eV": 2.11, "neighbours_at_the_top_Å": "As 2.35, Se 2.36, As 2.41, Se 2.60, Se 2.65", "next_site_eV": 1.35, "neighbours_there_Å": "As 2.35, Se 2.38, Se 2.44, Se 2.54", "guest_moves_Å": 3.8, "film's_largest_move_Å": 1.4, "lesser_sites_passed": 6}, {"top_eV": 2.05, "neighbours_at_the_top_Å": "As 2.30, Se 2.37, As 2.49, Se 2.52, Se 2.77", "next_site_eV": 0.71, "neighbours_there_Å": "As 2.40, As 2.43, As 2.47, Se 2.55, Se 2.60, Se 2.67", "guest_moves_Å": 2.4, "film's_largest_move_Å": 2.5, "lesser_sites_passed": 3}, {"top_eV": 1.54, "neighbours_at_the_top_Å": "As 2.42, As 2.42, Se 2.46, Se 2.46, As 2.53", "next_site_eV": 0.95, "neighbours_there_Å": "As 2.37, As 2.44, Se 2.48, Se 2.50, Se 2.60, Ge 3.07", "guest_moves_Å": 1.3, "film's_largest_move_Å": 1.6, "lesser_sites_passed": 2}], "film's_bonds_changed_at_the_end": {"broken": {"As–As": 1, "As–Se": 3, "Ge–Ge": 1, "Se–Se": 1}, "made": {"As–As": 2, "As–Se": 1, "Ge–Se": 3}}, "lasting_change_in_the_film_eV": -0.38}}}, "doubts": ["Some of these results are doubtful; see the notes after them."], "notes_on_the_results": {"doubts": ["At the highest top in cell 1, the program questions the state or energy in r²SCAN, r²SCAN+rVV10, PBEsol, HSE06 and DD-PBE0 (unconfirmed_state).", "At the lowest site in cell 2, in PBEsol, a hole lies in the film, or in a new bond between its anions.", "At the lowest site in cell 2, in r²SCAN, r²SCAN+rVV10, HSE06 and DD-PBE0, much of the spin lies in the film, away from the guest.", "At the lowest site in cell 2, the guest binds to or undoes a flaw of the cell's own (Se with 1 bonds, Se with 3 bonds), which may hold some of the charge, and may be rarer in a real film."]}, "run_times": ["further relaxations at one charge, in r²SCAN at the searches' cutoff, in our DFT code, 2 runs (101 atoms): 381 to 385 s each on one H100.", "a stretch of the search for hops, in r²SCAN at the searches' cutoff, in our DFT code, 5 runs (101 atoms): 826 to 2,621 s each on one H100.", "searches for saddles and their ends with a learned potential, and not DFT, 4 runs (101 atoms): 596 to 870 s each on one shared H100.", "saddles from proposed paths, in r²SCAN at the searches' cutoff, in our DFT code, 2 runs (101 atoms): 554 to 755 s each on one H100.", "bands that could complete a lower chain, in r²SCAN at the searches' cutoff, in our DFT code, 2 runs (101 atoms): 113 to 202 s each on one H100.", "single points in r²SCAN, with the search for lower states, in our DFT code, 9 runs (100 to 101 atoms): 207 to 2,936 s each on 8 vCPUs (AMD EPYC 9755).", "single points in r²SCAN, then r²SCAN+rVV10, then PBEsol, with the search for lower states, in our DFT code, 6 runs (101 atoms): 543 to 2,141 s each on 8 vCPUs (AMD EPYC 9755).", "single points in HSE06, then DD-PBE0, with the search for lower states, in our DFT code, 6 runs (101 atoms): 40 to 99 s each on one H100.", "relaxations of the film with the guest taken out, in r²SCAN at the searches' cutoff, in our DFT code, 3 runs (100 atoms): 731 to 973 s each on 4 vCPUs (AMD EPYC 9755)."]}